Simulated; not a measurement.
{"property": "capture of carriers at a defect's level", "host": "hafnon, HfSiO₄", "formula": "HfSiO4", "space_group": "I4_1/amd", "defect": "Ti on a site of Hf", "symbol": "Ti_Hf", "level": "(-1/-2)", "series": ["Capture at the levels of Ti_Hf in hafnon, HfSiO₄", "Capture at the (-1/-2) level of Ti_Hf in hafnon, HfSiO₄, alone and with a neighbouring defect", "Capture at the (-1/-2) level of defects on a site of Hf in hafnon, HfSiO₄", "Capture at the (-1/-2) level of Ti on a cation's site, in several hosts"], "method": "Every value is calculated by DFT, and not measured, in our plane-wave PAW DFT code. Each is under its method's name: the screened hybrid HSE06; DD-r²SCAN, which is r²SCAN with a share of 1/ε∞ = 0.269 of unscreened exact exchange; the middle-range hybrid HISS; or plain r²SCAN, whose gap is too narrow. The cell has 180 sites, on r²SCAN's lattice, with one mean-value k-point and smooth cutoffs centred on 510 eV (HSE06 and HISS) and 540 eV (DD-r²SCAN and r²SCAN). Each charge's start came from a search of many sites, shapes and spins in r²SCAN and HSE06, on an earlier build. HSE06 relaxed those starts. To find two states that a downhill path joins, one charge's structure is then given the other charge and relaxed. Each method relaxed both states at those spins, and followed each along the line through the minima, with closed shells kept unpolarised. Lower electronic states were searched for at both minima's structures, and not at the other points. The points take a looser SCF tolerance than the default, which moved a test's energy by under 0.2 meV. Where the carrier leaves its orbital on the defect, the difference of the two curves is extended as a straight line. Levels have Kumagai and Oba's correction (Phys. Rev. B 89, 195205), and count from that method's own band edges. The ions beyond the cell are added, as a second vibration that a point charge displaces, to the relaxation energies, Huang–Rhys factors, light, barriers and cross-sections. Cross-sections follow Alkauskas, Yan and Van de Walle (Phys. Rev. B 90, 075202), on each method's anharmonic curves. All take HSE06's electron–phonon coupling with the bands within 26 meV of the edge, uncorrected for the cell's charge, and a point charge's Sommerfeld factor at HSE06's harmonic mean mass. That analysis is by our own code. There is no spin–orbit coupling, dispersion term, vibrational entropy or narrowing of the gap by vibrations.", "lab_check": {"result": "This kind missed most of the marks that were set before it was compared with measurements. Only its levels passed. The figures are HSE06's, mostly for Si, Ge and GaN, and no gate oxide or silicon nitride was checked.", "levels": "Passed in HSE06 and DD-r²SCAN, and missed in the other two. 55 of 57 were found, and missed by 0.13 eV on average (10% of the gap), and by up to 0.67. DD-r²SCAN's missed by 0.13, HISS's by 0.18 and r²SCAN's by 0.28. Differences within a host missed by 0.14 eV, which is 90% of their mean size, though those over 0.2 eV had the right sign in 93% of pairs. The only three in oxides (Ga₂O₃ and ZnO) were all about 0.4 eV too shallow (34 to 71% of their depth). HSE06's gaps of GaN and AlN are 8% too narrow, and the other hybrids' 5 to 16% too wide. Oxides' gaps may be further off.", "relaxation_energies": "Missed. 20 were too large by 0.17 eV on average (53% of the measured mean), as an offset and not a factor, and the other hybrids' were larger still. In GaN about 0.07 eV of that comes from how the measured ones are defined. Changes within a host were good to 28%, and those over 0.1 eV had the right sign in 96% of pairs. Ten phonon energies were 37% too low, largely as they leave out the ions beyond the cell.", "light": "Missed. All 16 energies were too low, by 0.45 eV on average (17%; DD-r²SCAN's missed by 12% and HISS's by 11%) and by up to 1.3 in ZnO, though changes over 0.2 eV within a host all had the right sign. Ten widths in GaN were within 11% on average, but their order was unreliable.", "cross_sections": "Missed badly. 30 of 44 got a value. The 16 that release under three times their relaxation energy were off by a median factor of 10, and by up to 10⁵. The other 14 were off by a median factor of about 6,000, and by up to 10¹⁰ or more, nearly all too low, as were all 7 at attractive centres.", "barriers": "Missed. The cross-sections' own had a value for only 11, which missed by 0.02 eV on average, or as much as their size. Of the 16 classical barriers on the curves, 8 were under 0.1 eV, and the rest were 0.12 to 2.3 eV. So a high barrier or a small cross-section here doesn't show that the real capture is slow."}, "known_error": "A random sample, of 69 levels of 25 defects, was repeated in HSE06 in a cell about twice as large, at one k-point. In gaps over 2 eV the levels moved by 0.3% of the gap on average, the relaxation energies by 1.5% of their mean and the barriers by 5% of theirs. In narrower gaps those were 1.3%, 7% and 27%, the last mostly in a few cases. Cross-sections typically moved under twofold, but at worst by over 10⁵ (in Ge). By the later, fuller set of those repeats, about one in nine distances between the minima, and one in seven Huang–Rhys factors, moved by 10% or more. Searching 26 crossings in all coordinates changed their barriers by about 20% of their mean, and lowered 5 by over 0.1 eV. In a small cell, VASP's HSE06 repeated 172 sums of the two relaxation energies to 0.3% of their mean in the wider gaps, and to 0.5% in the narrower. In one more it ended in another electronic state, and was 55% higher. A barrier that rests on an extended curve is rough. Searching 61 defects again, with three times the random moves, found a lower state at 7 of their 183 stable charges (4%).", "definitions": "Q is the mass-weighted distance along the straight line from the higher charge's minimum (x = 0) to the lower's (x = 1). A charge's relaxation energy is its energy at the other's structure above its own minimum. Its phonon energy is from the cell's curvature along Q about that minimum, and its Huang–Rhys factor counts the phonons in its relaxation. A barrier on the curves is the least classical energy at which the two states meet, with the carrier at its band's edge. Tunnelling or a crossing off the line can make a real activation energy far lower, and a repulsive centre's field adds to it. Marcus's is (released − λ)²/4λ, for the mean relaxation energy λ, where the two are within twofold. A capture is inverted if it releases more than the final charge's relaxation energy. Light's energies are vertical ones, between the level and that band's edge. They're given where they lie in the gap and both charges keep the carrier on the defect, and don't show that it glows. A width is at half height, for a Gaussian. It takes one vibration along the line for all those in the cell, and so is narrower than they would give wherever soft and stiff ones both take part. A cross-section is for direct capture by many phonons alone, into one final structure, and is the coefficient over √(3kT/m), with the density-of-states mass. It leaves out capture through excited or hydrogen-like states, other vibrations, Auger capture and light, so a real one can be far larger. The carrier is taken to be in its band, though many oxides trap holes by themselves. A host's atom between the sites, with an empty site beside it, has sometimes just swung aside by about 1 Å, with its bonds whole. A small v is a vacancy.", "notes_with_values_in_HSE06_unless_they_name_another_method": ["Some of these results are doubtful; see the notes after them."], "band_gap_eV": {"HSE06": 7.24, "DD-r²SCAN": 8.59, "HISS": 8.21, "r²SCAN": 5.99}, "level_above_valence_band_eV": {"HSE06": 6.37, "DD-r²SCAN": 6.94, "HISS": 6.88, "r²SCAN": 5.58}, "distance_between_the_minima_u½Å": {"HSE06": 2.23, "DD-r²SCAN": 2.2, "HISS": 2.2, "r²SCAN": 2.12}, "longest_move_of_an_atom_Å": {"HSE06": 0.28, "DD-r²SCAN": 0.27, "HISS": 0.27, "r²SCAN": 0.27}, "part_of_each_relaxation_energy_from_ions_beyond_the_cell_eV": 0.31, "states": [{"charge": -1, "net_spin_μB": 1, "structure_in_HSE06": "One Ti lies on an 8-fold site of Hf, with 8 O at 2.12 to 2.27 Å.", "relaxation_energy_eV": {"HSE06": 1.16, "DD-r²SCAN": 1.22, "HISS": 1.24, "r²SCAN": 1.03}, "phonon_energy_meV": {"HSE06": 42, "DD-r²SCAN": 44, "HISS": 44, "r²SCAN": 41}, "Huang_Rhys_factor": {"HSE06": 24.0, "DD-r²SCAN": 24.0, "HISS": 25.0, "r²SCAN": 21.0}}, {"charge": -2, "net_spin_μB": 2, "structure_in_HSE06": "One Ti lies on an 8-fold site of Hf, with 8 O at 2.11 to 2.71 Å.", "relaxation_is_a_rough_one_from_an_extended_curve_in": "r²SCAN", "relaxation_energy_eV": {"HSE06": 1.13, "DD-r²SCAN": 1.24, "HISS": 1.28, "r²SCAN": 0.9}, "phonon_energy_meV": {"HSE06": 38, "DD-r²SCAN": 40, "HISS": 40, "r²SCAN": 34}, "Huang_Rhys_factor": {"HSE06": 25.0, "DD-r²SCAN": 27.0, "HISS": 27.0, "r²SCAN": 21.0}}], "electron_capture": {"reaction": "Ti_Hf(-1) + e⁻ → Ti_Hf(-2)", "centre": "repulsive", "energy_released_eV": {"HSE06": 0.87, "DD-r²SCAN": 1.64, "HISS": 1.32, "r²SCAN": 0.41}, "barrier_rests_on_an_extended_curve_in": "HSE06, DD-r²SCAN, HISS and r²SCAN", "barrier_on_the_curves_eV": {"HSE06": 0.02, "DD-r²SCAN": 0.02, "HISS": 0.0, "r²SCAN": 0.07}, "Marcus's_barrier_eV": {"HSE06": 0.02, "DD-r²SCAN": 0.03, "HISS": 0.0, "r²SCAN": 0.08}, "emitted_light_eV": {"DD-r²SCAN": 0.4}, "absorbed_light_that_frees_the_carrier_eV": {"HSE06": 2.04, "DD-r²SCAN": 2.86, "HISS": 2.56, "r²SCAN": 1.44}, "doubts_on_the_cross_section": "The coupling is that of one of several orbitals of nearly the same energy, so the carrier's own may differ. A point charge overstates the repulsion of so heavy or weakly screened a carrier.", "direct_multiphonon_cross_section_at_300_K_cm²": {"HSE06": 8.8e-20, "DD-r²SCAN": 1.1e-19, "HISS": 1.8e-19, "r²SCAN": 1.7e-20}, "its_range_among_the_hybrids_in_decades": 0.3, "in_HSE06": {"coupling_eV_per_u½Å": 0.0091, "coupling_taken_at": "Ti_Hf(-2)", "Sommerfeld_factor_at_300_K": 8.7e-05, "coefficient_at_300_K_cm³_per_s": 4.1e-13, "cross_section_cm²": {"150 K": 5.1e-21, "450 K": 3.2e-19}, "its_activation_energy_near_300_K_eV": 0.09}}, "hole_capture": {"reaction": "Ti_Hf(-2) + h⁺ → Ti_Hf(-1)", "centre": "attractive", "energy_released_eV": {"HSE06": 6.37, "DD-r²SCAN": 6.94, "HISS": 6.88, "r²SCAN": 5.58}, "barrier_rests_on_an_extended_curve_in": "HSE06, DD-r²SCAN, HISS and r²SCAN", "barrier_on_the_curves_eV": {"HSE06": "over 2.5", "DD-r²SCAN": "over 2.5", "HISS": "over 2.5", "r²SCAN": "over 2.5"}, "Marcus's_barrier_eV": {"HSE06": "over 2.5", "DD-r²SCAN": "over 2.5", "HISS": "over 2.5", "r²SCAN": "over 2.5"}, "emitted_light_eV": {"HSE06": 5.2, "DD-r²SCAN": 5.72, "HISS": 5.64, "r²SCAN": 4.55}, "its_width_at_0_K_eV": {"HSE06": 0.56, "DD-r²SCAN": 0.58, "HISS": 0.58, "r²SCAN": 0.54}, "absorbed_light_that_frees_the_carrier_eV": {"DD-r²SCAN": 8.18, "HISS": 8.16}, "doubts_on_the_cross_section": "In HSE06 the capture releases over three times its relaxation energy, where one vibration gives far too little, and other routes usually take over. The coupling is that of one of several orbitals of nearly the same energy, so the carrier's own may differ. An attractive centre often captures much faster through its hydrogen-like states.", "direct_multiphonon_cross_section_at_300_K_cm²": {"HSE06": "under 1e-24", "DD-r²SCAN": "under 1e-24", "HISS": "under 1e-24", "r²SCAN": "under 1e-24"}, "in_HSE06": {"coupling_eV_per_u½Å": 0.041, "coupling_taken_at": "Ti_Hf(-2)", "Sommerfeld_factor_at_300_K": 42.0}}, "agreement_between_methods": {"the_level_lies": {"in the gap's upper half": "HSE06, DD-r²SCAN, HISS and r²SCAN"}, "the_lower_barrier_on_the_curves_is": {"the electron's": "HSE06, DD-r²SCAN, HISS and r²SCAN"}, "the_electron's_capture_is": {"not inverted": "HSE06 and r²SCAN", "inverted": "DD-r²SCAN and HISS"}, "the_hole's_capture_is": {"inverted": "HSE06, DD-r²SCAN, HISS and r²SCAN"}, "range_of_λ_among_the_hybrids_as_percent_of_its_mean": 9}, "atoms_in_HSE06": {"orbital_that_takes_the_carrier": "By Löwdin's projections at x = 0.5 and one k-point, which can make like atoms differ, it has 86% on Ti1 (mostly d), and 0% on the half of the atoms that is furthest from the defect.", "bonds_and_near_distances_that_change_most_Å_from_-1_to_-2": ["O5–Ti1 2.272 → 2.707", "O3–Ti1 2.122 → 2.244", "O6–Ti1 2.272 → 2.382", "Hf2–O9 2.275 → 2.362", "O5–Hf1 2.079 → 2.001", "Hf2–O2 2.204 → 2.129"], "columns": "atom | place at x = 0, in Å from the defect's middle | move to x = 1, in Å | moments at x = 0 and 1, in μB | Bader charges likewise", "nearest_atoms": ["Ti1 | 0.00 0.00 0.00 | 0.00 0.10 -0.12 | 0.90 1.71 | 2.17 1.65", "O1 | 2.08 0.00 0.41 | 0.05 -0.01 -0.03 | 0.02 0.02 | -1.54 -1.56", "O2 | 0.00 2.08 -0.41 | 0.00 0.11 0.01 | 0.02 0.04 | -1.54 -1.56", "O3 | 0.00 -2.08 -0.41 | 0.00 -0.05 0.05 | 0.02 0.03 | -1.54 -1.56", "O4 | -2.08 0.00 0.41 | -0.05 -0.02 -0.02 | 0.02 0.02 | -1.54 -1.56", "O5 | 0.00 -1.22 1.92 | 0.00 -0.14 0.24 | 0.00 0.03 | -1.53 -1.55", "O6 | 0.00 1.22 1.92 | 0.00 0.00 0.06 | 0.00 0.01 | -1.53 -1.56", "O7 | -1.22 0.00 -1.92 | -0.05 0.00 -0.12 | 0.00 0.02 | -1.53 -1.55", "O8 | 1.22 0.00 -1.92 | 0.05 0.00 -0.12 | 0.00 0.02 | -1.53 -1.56", "Hf1 | 0.00 -3.25 1.47 | 0.00 0.01 0.01 | 0.00 0.01 | 2.85 2.84", "Hf2 | 0.00 3.25 1.47 | 0.00 -0.03 0.01 | 0.00 0.01 | 2.85 2.84", "O9 | 0.00 4.51 -0.43 | 0.00 0.08 -0.03 | 0.00 0.00 | -1.54 -1.54"]}, "curves_in_HSE06": {"columns": "x | Q in u½Å | the cell's energy in eV above its own minimum, of Ti_Hf(-1) | of Ti_Hf(-2). Brackets mark a point that the curve leaves out, as one charge's electrons are changing their state there or before it, and a dash one that wasn't obtained.", "points": ["-1.26 | -2.81 | 2.666 | –", "-0.99 | -2.21 | 1.453 | –", "-0.70 | -1.56 | 0.644 | –", "-0.38 | -0.85 | 0.171 | (1.348)", "0.00 | 0.00 | 0.000 | (0.830)", "0.25 | 0.56 | 0.061 | 0.504", "0.50 | 1.11 | 0.233 | 0.222", "0.75 | 1.67 | 0.502 | 0.055", "1.00 | 2.23 | 0.860 | 0.000", "1.40 | 3.11 | (1.496) | 0.133", "1.85 | 4.12 | – | 0.591", "2.32 | 5.16 | – | 1.392", "2.82 | 6.27 | – | 2.594"]}, "host_crystal": {"primitive_cell_Å": ["3.2906 3.2906 2.9854", "-3.2906 -3.2906 2.9854", "3.2906 -3.2906 -2.9854"], "supercell_matrix": [[3, 1, 1], [-1, 0, 2], [-2, -3, -2]], "nearest_image_Å": 13.7, "means_over_directions_in_r²SCAN": {"optical_permittivity": 3.72, "static_permittivity": 11.6, "mean_longitudinal_optical_phonon_meV": 95}, "masses_of_one_band_and_valley_in_HSE06": {"electron": {"density_of_states": 6.1, "harmonic_mean": 2.6}, "hole": {"density_of_states": 3.6, "harmonic_mean": 2.3}}}, "notes_on_the_results": {"notes_with_values_in_HSE06_unless_they_name_another_method": ["In HSE06, DD-r²SCAN and HISS the carrier changes its orbital on the defect between the minima. The curves keep to one orbital, so barriers beyond that change are less sure."]}, "run_times": ["HSE06 relaxation and search for lower electronic states in our DFT code, 3 runs (180 atoms): 37 to 47 s each on one H100.", "HSE06 in our DFT code: both charges' relaxations, the points of both curves, and the searches for lower electronic states (180 atoms): 367 s on one H100.", "HSE06 relaxation of the perfect supercell, and band edges in the primitive cell, in our DFT code (180 atoms): 23 s on one H200.", "HSE06 electron–phonon couplings with the band edges in our DFT code (180 atoms): 208 s on one H100.", "DD-r²SCAN in our DFT code: both charges' relaxations, the points of both curves, and the searches for lower electronic states (180 atoms): 480 s on one H100.", "DD-r²SCAN relaxation of the perfect supercell, and band edges in the primitive cell, in our DFT code (180 atoms): 21 s on one H200.", "HISS in our DFT code: both charges' relaxations, the points of both curves, and the searches for lower electronic states (180 atoms): 466 s on one H100.", "HISS relaxation of the perfect supercell, and band edges in the primitive cell, in our DFT code (180 atoms): 57 s on one H200.", "r²SCAN in our DFT code: both charges' relaxations, the points of both curves, and the searches for lower electronic states (180 atoms): 1,844 s on 32 vCPUs (AMD EPYC 9755).", "r²SCAN relaxation of the perfect supercell, and band edges in the primitive cell, in our DFT code (180 atoms): 29 s on 32 vCPUs (AMD EPYC)."]}